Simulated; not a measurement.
{"property": "how strain changes a point defect's energies", "host": "θ-phase CuAl2", "formula": "CuAl2", "defect": "Mg on a site of Al", "symbol": "Mg_Al", "method": "Plane-wave PAW DFT, in a supercell of 96 sites with 6×6×6 k-points, Methfessel–Paxton smearing of 0.2 eV and the defect's own symmetry, at 0 K and without vibrations, dispersion or spin–orbit coupling. It started on that site and was rattled and relaxed, and no other site was searched. PBEsol relaxed the atoms to 0.005 eV/Å without strain, and to 0.01 at each strain of the series. r²SCAN and RPBE each moved the atoms again, without strain. Each method has its own lattice and elastic constants, and its cutoff's middle is 390 eV in PBEsol, 450 eV in r²SCAN and 390 eV in RPBE. Each relaxed cell was searched for lower electronic states of that symmetry. A strained one starts from the unstrained structure and magnetic order, so another form may come lower under strain. Dipoles come from the stress less the perfect supercell's, averaged over the defect's own symmetry.", "known_error": "On about 4×4×4 k-points the main method (PBEsol, or RPBE in Fe, Co and Ni) missed 63 measured volumes of solutes and vacancies in elemental metals by just over 25% of their mean size on average, with every clear sign right, which narrowly fails a mark that was set beforehand. It was worst in iron and for both vacancies that were checked, whose contractions came out about twice the measured ones. No compound was checked. The series' departures from straight lines depend on the k-mesh, and are unsure.", "definitions": "Strain and stress are positive in tension. The conventional cell's a lies along x and its b in the plane of x and y, and tensors are listed as xx, yy, zz, yz, xz and xy. The elastic dipole is minus the formation energy's slope in the strain, with the atoms' chemical potentials fixed. The relaxation volume is that energy's slope in the pressure, where 1 Å³ is 6.24 meV/GPa. It's the crystal's change of volume at a fixed number of sites. An atom's listed neighbours are only its nearest, and may leave out bonds that are over about a tenth longer. Under biaxial strain the crystal is a film on the named plane with a free face, and under uniaxial stress a bar along the named direction with free sides, both by linear elasticity.", "notes": ["In this host the slopes under biaxial strain or uniaxial stress may depend on the k-mesh. In three of eight repeats on a finer k-mesh in non-cubic metals, a single defect's slope under biaxial strain or uniaxial stress moved by 12 to 17%, while its volume held."], "host_crystal": {"space_group": "I4/mcm", "a_b_c_Å": {"PBEsol": [5.999, 5.999, 4.818], "r²SCAN": [6.001, 6.001, 4.8], "RPBE": [6.107, 6.107, 4.913]}, "volume_per_atom_Å3": {"PBEsol": 14.45, "r²SCAN": 14.4, "RPBE": 15.27}, "bulk_modulus_GPa": {"PBEsol": 109, "r²SCAN": 114, "RPBE": 94}, "elastic_constants_in_PBEsol_GPa": {"C11": 186, "C12": 78, "C13": 65, "C33": 194, "C44": 33, "C66": 54}}, "structure_in_PBEsol": {"point_group_within_0.04_Å": "mm2", "in_words": "One Mg has 4 Cu at 2.63 Å and 3 Al at 2.85 to 2.92 Å, and lies on a site of Al, which in the perfect crystal has 5 neighbours at a mean 2.59 Å.", "nearest_atoms_Å": ["Mg 0.00 0.00 0.00", "Cu -0.94 2.13 1.22", "Cu -0.94 2.13 -1.22", "Cu 2.13 -0.94 -1.22", "Cu 2.13 -0.94 1.22", "Al -2.01 -2.01 0.00", "Al 1.15 1.15 2.43", "Al 1.15 1.15 -2.43"]}, "Bader_charges_and_volumes_in_PBEsol": "Mg +1.50 e and 6.2 Å³; the perfect host's Al +0.90 e and 11.9 Å³; the perfect host's Cu -1.81 e and 19.5 Å³", "elastic_dipole_eV": {"PBEsol": [2.9, 2.9, 1.8, 0.0, 0.0, -0.7], "r²SCAN": [3.2, 3.2, 2.2, 0.0, 0.0, -0.7], "RPBE": [2.9, 2.9, 2.0, 0.0, 0.0, -0.6]}, "relaxation_volume_Å3": {"PBEsol": 3.7, "r²SCAN": 4.0, "RPBE": 4.4}, "slopes_of_the_formation_energy": {"meV_per_%_of_biaxial_strain": {"(0 0 1)": {"PBEsol": -47, "r²SCAN": -50, "RPBE": -45}}, "meV_per_%_of_strain_under_uniaxial_stress": {"[1 0 0]": {"PBEsol": -15, "r²SCAN": -16, "RPBE": -15}}}, "agreement_of_the_methods": "Each of the defect's volumes and slopes has 3 methods. Of the 3 that aren't close to zero, they agree on every sign, and their range is a median 8% of the largest size.", "series_in_PBEsol": {"hydrostatic_pressure": {"volume_change_%": [-1.5, 0.0, 1.5], "pressure_GPa": [1.69, 0.0, -1.58], "defect": {"change_in_formation_energy_meV": [38, 0, -38], "mean_distance_from_Mg_to_its_4_nearest_Cu_Å": [2.613, 2.627, 2.642]}}, "biaxial_strain_on_(0 0 1)": {"strain_%": [-2.0, -1.0, 0.0, 1.0, 2.0], "stress_GPa": [-4.53, -2.26, 0.0, 2.13, 4.16], "volume_change_per_unit_strain": 1.33, "defect": {"change_in_formation_energy_meV": [85, 44, 0, -49, -103], "mean_distance_from_Mg_to_its_4_nearest_Cu_Å": [2.59, 2.609, 2.627, 2.646, 2.665]}}, "uniaxial_stress_along_[1 0 0]": {"strain_%": [-1.0, 0.0, 1.0], "stress_GPa": [-1.43, 0.0, 1.45], "volume_change_per_unit_strain": 0.44, "defect": {"change_in_formation_energy_meV": [14, 0, -17], "mean_distance_from_Mg_to_its_4_nearest_Cu_Å": [2.621, 2.627, 2.634]}}}, "run_times": ["PBEsol relaxation, in the DFT code (96 atoms): 51 s on 32 vCPUs (Intel Xeon).", "PBEsol relaxation and search for lower states of the perfect supercell, in the DFT code (96 atoms): 37 s on 32 vCPUs (AMD EPYC).", "PBEsol relaxation and search for lower states, in the DFT code (96 atoms): 405 s on 32 vCPUs (Intel Xeon).", "PBEsol relaxations and searches for lower states under strain of the perfect supercell, in the DFT code, 3 runs (96 atoms): 70 to 139 s each on 32 vCPUs (AMD EPYC).", "PBEsol relaxations and searches for lower states under strain, in the DFT code, 3 runs (96 atoms): 516 to 638 s each on 32 vCPUs (AMD EPYC, Intel Xeon).", "r²SCAN relaxation and search for lower states of the perfect supercell, in the DFT code (96 atoms): 51 s on 32 vCPUs (AMD EPYC).", "r²SCAN relaxation and search for lower states, in the DFT code (96 atoms): 1,189 s on 32 vCPUs (Intel Xeon).", "RPBE relaxation and search for lower states of the perfect supercell, in the DFT code (96 atoms): 33 s on 32 vCPUs (AMD EPYC).", "RPBE relaxation and search for lower states, in the DFT code (96 atoms): 429 s on 32 vCPUs (Intel Xeon)."]}